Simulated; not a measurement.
{"formula": "Sc2PtGe2", "space_group": "P4/mbm", "property": "plasma frequency and Fermi velocity", "method": {"name": "r²SCAN", "program": "The DFT code and BoltzTraP2 26.3.1", "known_error": "In our tests on 28 metals, its plasma frequencies missed the measured ones by 13% in the median and were mostly too high, most of all in the magnets Fe and FeSn, at 1.7 and 2.6 times the measured."}, "notes": ["BoltzTraP2 interpolated the bands from 288 irreducible k-points. The sums over the Fermi surface are at 300 K, without spin–orbit coupling. The plasma frequency is Drude's, unscreened. All electrons are taken to have one mean free path λ, which isn't calculated. Correlations that make electrons heavier are left out."], "structure": {"cell": {"a": 6.485, "c": 4.202}, "sites": [["Sc", "4g", 0.1702, 0.6702, 0], ["Pt", "2b", 0, 0, 0.5], ["Ge", "4h", 0.3625, 0.8625, 0.5]], "relaxed_in": "r²SCAN", "starting_structure": "a calculated one from the Alexandria database"}, "values": {"plasma_frequency_eV": 2.14, "rms_fermi_velocity_1e5_m_per_s": 2.81, "resistivity_times_mean_free_path_1e-16_ohm_m2": 32.6, "lowest_plasma_frequency_eV": 1.81, "highest_plasma_frequency_eV": 2.68, "resistivity_times_mean_free_path_along_best_axis_1e-16_ohm_m2": 21.2, "resistivity_times_mean_free_path_along_worst_axis_1e-16_ohm_m2": 44.7}, "ground_state": {"method": "r²SCAN", "program": "dft", "energy_above_hull_meV_per_atom": 32, "magnetic_order": "none"}, "notes_on_the_results": {"notes": ["The plasma frequency is 1.81 eV in the ab plane and 2.68 along c, with a root mean square of 2.14. On their own k-mesh, these sums have 0.39 states per eV and atom at the Fermi level.", "The resistivity times λ is 44.7 × 10⁻¹⁶ Ω m² in the ab plane and 21.2 along c, with a harmonic mean of 32.6."]}, "run_times": {"this_property": ["r²SCAN single point with band energies (10 atoms, 250 k-points, bands at 54 k-points): 16 s on 4 vCPUs (AMD EPYC).", "r²SCAN single point with band energies, 4 runs (10 atoms, 250 k-points): from 9 s (bands at 120 k-points) to 18 s (bands at 320 k-points) on 16 vCPUs (AMD EPYC), summing to 52 s.", "BoltzTraP2, band interpolation and Boltzmann transport, 3 runs (10 atoms, 7 bands): from 3 s (54 irreducible k-points) to 3 s (288 irreducible k-points) on 4 vCPUs (Intel Xeon), summing to 9 s.", "Together these used 16 vCPU-minutes."]}}